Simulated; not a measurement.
{"formula": "Pd3Sn", "space_group": "Pm-3m", "property": "relaxed structure and ground state", "method": {"name": "AM05", "program": "VASP 6.6.1", "in_general": "The crystal is relaxed with density functional theory in VASP, a plane-wave PAW code, using AM05, a GGA functional, with spin. DFT starts from a learned potential's guess (PET-MAD or PET-OMat) where that lies near the starting structure, and from the starting structure too where the guess goes far. A few collinear magnetic orders are tried wherever a moment survives, and the relaxation keeps the starting symmetry unless such an order lowers it. All this is at 0 K, for perfectly ordered crystals, without zero-point energy, spin–orbit coupling, a Hubbard U or long-range dispersion forces. VASP gives the energies, forces and stresses, and our own optimiser moves the atoms and the cell, with the stress corrected for the finite cutoff."}, "structure": {"cell": {"a": 3.968}, "sites": [["Pd", "3c", 0, 0.5, 0.5], ["Sn", "1a", 0, 0, 0]], "relaxed_in": "AM05", "starting_structure": "a measured one from the Crystallography Open Database", "before_relaxation": {"space_group": "Pm-3m", "cell": {"a": 3.967}, "sites": [["Pd", "3c", 0, 0.5, 0.5], ["Sn", "1a", 0, 0, 0]]}}, "values": {"volume_Å3_per_atom": 15.62, "density_g_per_cm3": 11.64, "formation_energy_eV_per_atom": -0.558, "band_gap_eV": 0.0, "magnetic_order": "none"}, "measured": ["Measured at an unlisted temperature: a = 3.967 Å (Shelton et al., The Canadian Mineralogist 19, 599, 1981; COD 9004160). The relaxed volume is 0.1% larger."], "notes_on_the_results": {"notes": ["Relaxed Pd₃Sn: space group Pm-3m, 4 atoms in the primitive cell, 15.62 Å³ per atom, 11.64 g/cm³", "Neighbours: Pd has 8 Pd at 2.81 Å and 4 Sn at 2.81 Å [cuboctahedron]. Sn has 12 Pd at 2.81 Å [cuboctahedron]. The shortest Sn–Sn distance is 3.97 Å.", "Formation energy: −0.558 eV per atom, from fcc Pd (space group Fm-3m) and grey Sn (space group Fd-3m).", "Magnetism: no moments. No lower state came from starting with parallel spins.", "Band gap (AM05): none, as the valence and conduction bands overlap, by at least 0.48 eV. The density of states at the Fermi level, averaged over about 0.1 eV, is 0.23 per eV per atom."]}, "run_times": {"this_calculation": ["VASP, AM05 single point, 3 runs (4 atoms, light settings): from 12 s (500 k-points) to 26 s (500 k-points, spin-polarised) on 16 vCPUs (AMD EPYC), summing to 51 s.", "The learned potential PET-OMat, finite-difference Hessian to precondition DFT's relaxation, 2 runs (4 atoms): 7 to 8 s each on 4 vCPUs (AMD EPYC).", "VASP, AM05 relaxation, 2 runs (4 atoms, 3 steps): 33 s (500 k-points) and 89 s (2,048 k-points) on 16 vCPUs (AMD EPYC).", "VASP, AM05 single point with band energies (4 atoms, 686 k-points, bands at 354 k-points): 57 s on 16 vCPUs (AMD EPYC).", "Together these used 62 vCPU-minutes."]}}